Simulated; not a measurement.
{"formula": "LaRu2Ga3", "space_group": "P6/mmm", "property": "magnetic ground state among collinear orders", "method": {"name": "r²SCAN", "program": "dft", "known_error": "On metals with no moment on V to Ni or in an f shell in our tests, it told rightly whether a magnet has a net moment or is an antiferromagnet in 4 of 7, gave moments to 7 of 18 that have no magnetic order, and made weak magnets' moments several times too large. Its competing phases and elements may have used any of our builds. Put on one zero, their energies agreed within 0.13 meV per atom in nine of ten, but about one magnetic run in fifty ended in another state."}, "notes": ["The moments are spins alone, and a site's is that within a sphere whose radius is about 0.4 of its atom's shortest bond."], "caution": "Some of these results are doubtful; see the notes after them.", "values": {"magnetic_order": "antiferromagnetic", "kind_of_order_is_decided_in_this_method": false, "net_moment_μB_per_formula_unit": 0.0, "site_moments_μB": {"Ru": [0.28, -0.28]}, "list_of_orders": [{"order": "the ground state's order (spins opposed in half of the Ru–Ru pairs at 4.07 Å)", "energy_meV_per_magnetic_atom": -2.4}, {"order": "parallel spins", "energy_meV_per_magnetic_atom": 0}, {"order": "spins opposed in all of the Ru–Ru pairs at 4.07 Å", "energy_meV_per_magnetic_atom": 0.0}, {"order": "no moments", "energy_meV_per_magnetic_atom": 0.5}]}, "structure": {"cell": {"a": 5.519, "c": 4.066}, "sites": [["La", "1a", 0, 0, 0], ["Ru", "2c", "1/3", "2/3", 0], ["Ga", "3g", 0.5, 0, 0.5]], "relaxed_in": "r²SCAN", "starting_structure": "a calculated one from the Alexandria database"}, "ground_state": {"method": "r²SCAN", "program": "dft", "energy_above_hull_meV_per_atom": 81}, "notes_on_the_results": {"notes": ["By their coarse meshes of k-points, the list's energies can be several meV off.", "The crystal lies 81 meV per atom above another structure of this formula, one from Alexandria in space group Cmcm.", "The magnetic order is undecided, since the lowest states are too close to rank with confidence. One of them has a net moment of 0.4 μB per formula unit, and the values are for another. Spins are parallel out to 3.19 Å, and opposed in half of the Ru–Ru pairs at 4.07 Å and in half at 5.17 Å. The spins form (001) layers 4.1 Å apart, two up and two down. DFT often gives a metal weak moments that the real one lacks, so this one's may not be real.", "This is the lowest state found from ten collinear starts. The list's distances and energies, per Ru, are from rougher runs with fewer k-points, on the structure relaxed from parallel spins. With the full k-points, and relaxed only where that promised a gain, this state lies 2.2 meV per Ru below parallel spins. Relaxing this order promised next to no gain, so its structure is the one to which the parallel start relaxed."]}}